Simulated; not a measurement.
{"material": "amorphous Zr₀.₆Al₀.₄O₁.₈ on GaN", "family": "amorphous insulators on GaN and silicon carbide", "design": {"channel": "GaN", "host": "Zr", "guest": "Al", "share": 0.4, "nitrogen": 0}, "what": "one periodic stack of amorphous Zr₀.₆Al₀.₄O₁.₈ and GaN(0001), with two interfaces", "formula": "Al16Ga120Zr24H18N120O81", "method": "Quenched from the melt with the learned potential PET-MAD, and partly relaxed in r²SCAN with the channel's inner planes held. The barriers use this stack's line-up, HSE06 edges for the channel, and dielectric-dependent PBE0 edges for the vibrating glass. The channel is two mirrored halves, whose backs are capped with hydrogen and face each other across a gap.", "check_against_measurements": {"summary": "Barriers for holes were compared with 18 photoemission values from three groups, mostly of simple oxides on GaN. A change of insulator within one group's values was 0.63 eV off, against 1.03 eV for predicting no change, but among the metal oxides alone it was hardly better than predicting no change. Barriers for electrons failed the same check (1.6 eV off, no better than no change), and oxynitrides, the interface's own dipole and the other properties are unchecked.", "properties": {"barrier for holes": {"bar": "missed, with an error in a change of 0.63 eV, where 0.5 was allowed and predicting no change gives 1.03", "least_change_taken_as_resolved": "0.65 eV"}}, "failed": {"barrier for electrons": "an error in a change of 1.63 eV, against a bar of 0.50 and 1.60 for predicting no change"}}, "known_limit": "Against 12 measured cases on GaN and SiC, ten of this method's conduction edges were within about 0.8 eV, as often high as low. MgO's was about 3 eV too low, and that of an oxide of Al and Ti 1.5 eV too high. So a change in the barrier for electrons between insulators was no better than predicting none.", "caveats": ["By our own rule, a cell is partly crystallised if its cations' strongest Bragg peak is over half a perfect crystal's. Glassy ones have 0.15 to 0.4 of it, and some lie between.", "The hybrid's gaps of these glasses can miss those of real films by about 2 eV either way. Silica's is 9.9 eV against a measured 8.9 (Afanas'ev and Stesmans, 2000), and MgO's barriers on GaN are 2.3 eV for holes and 0.1 for electrons, against a measured 1.2 and 2.8 (Supardan and colleagues, 2019)."], "against_photoemission": "This very pair wasn't compared. In the check's ZrO₂ on GaN, the insulator's conduction edge over the channel's valence edge is 0.32 eV below one group's measured value, and the barrier for holes is 0.75 eV above one group's measured value. This design may miss by another amount.", "quench_ps": 13.8, "partly_crystallised": false, "strongest_bragg_peak_of_the_cations": 0.328, "barriers_ev": {"electrons": 1.565, "holes": 1.36}, "r2scan_gap_at_one_k_point_ev": 2.167, "largest_force_left_ev_angstrom": 0.11, "structure_from_learned_potential": {"lattice_angstrom": [[9.567, 5.524, 0.0], [-9.567, 5.524, 0.0], [0.0, 0.0, 45.696]], "sites_fractional": [["Ga", 0.9959, 0.494, 0.6126], ["Ga", 0.1596, 0.8239, 0.6119], ["Ga", 0.9967, 0.9935, 0.6122], ["Ga", 0.1577, 0.3269, 0.6145], ["Ga", 0.3296, 0.6647, 0.6139], ["Ga", 0.3287, 0.1664, 0.6137], ["Ga", 0.4986, 0.5001, 0.6117], ["Ga", 0.6659, 0.8297, 0.6126], ["Ga", 0.4976, 0.998, 0.6173], ["Ga", 0.6567, 0.3227, 0.6167], ["Ga", 0.8261, 0.6608, 0.6128], ["Ga", 0.8301, 0.1596, 0.6125], ["N", 0.163, 0.6597, 0.5984], ["N", 0.3301, 0.997, 0.602], ["N", 0.1624, 0.1633, 0.5993], ["N", 0.3271, 0.4955, 0.601], ["N", 0.498, 0.8329, 0.601], ["N", 0.497, 0.3305, 0.5998], ["N", 0.6638, 0.6645, 0.598], ["N", 0.8315, 0.995, 0.5989], ["N", 0.6614, 0.1611, 0.6009], ["N", 0.8251, 0.4911, 0.6015], ["N", 0.9944, 0.8261, 0.5986], ["N", 0.9943, 0.3277, 0.5989], ["Ga", 0.1663, 0.6654, 0.5565], ["Ga", 0.3338, 1.0, 0.558], ["Ga", 0.1664, 0.1667, 0.557], ["Ga", 0.332, 0.4994, 0.5575], ["Ga", 0.4997, 0.8339, 0.5578], ["Ga", 0.5004, 0.3329, 0.5573], ["Ga", 0.6668, 0.6669, 0.5562], ["Ga", 0.8334, 0.9995, 0.5566], ["Ga", 0.6654, 0.166, 0.5578], ["Ga", 0.8317, 0.4982, 0.5578], ["Ga", 0.9991, 0.8324, 0.5565], ["Ga", 0.9997, 0.3326, 0.5568], ["N", 0.0, 0.5, 0.5432], ["N", 0.1667, 0.8333, 0.5432], ["N", 0.0, 0.0, 0.5432], ["N", 0.1667, 0.3333, 0.5432], ["N", 0.3333, 0.6667, 0.5432], ["N", 0.3333, 0.1667, 0.5432], ["N", 0.5, 0.5, 0.5432], ["N", 0.6667, 0.8333, 0.5432], ["N", 0.5, 0.0, 0.5432], ["N", 0.6667, 0.3333, 0.5432], ["N", 0.8333, 0.6667, 0.5432], ["N", 0.8333, 0.1667, 0.5432], ["Ga", 0.0, 0.5, 0.5003], ["Ga", 0.1667, 0.8333, 0.5003], ["Ga", 0.0, 0.0, 0.5003], ["Ga", 0.1667, 0.3333, 0.5003], ["Ga", 0.3333, 0.6667, 0.5003], ["Ga", 0.3333, 0.1667, 0.5003], ["Ga", 0.5, 0.5, 0.5003], ["Ga", 0.6667, 0.8333, 0.5003], ["Ga", 0.5, 0.0, 0.5003], ["Ga", 0.6667, 0.3333, 0.5003], ["Ga", 0.8333, 0.6667, 0.5003], ["Ga", 0.8333, 0.1667, 0.5003], ["N", 0.1667, 0.6667, 0.4863], ["N", 0.3333, 1.0, 0.4863], ["N", 0.1667, 0.1667, 0.4863], ["N", 0.3333, 0.5, 0.4863], ["N", 0.5, 0.8333, 0.4863], ["N", 0.5, 0.3333, 0.4863], ["N", 0.6667, 0.6667, 0.4863], ["N", 0.8333, 1.0, 0.4863], ["N", 0.6667, 0.1667, 0.4863], ["N", 0.8333, 0.5, 0.4863], ["N", 0.0, 0.8333, 0.4863], ["N", 1.0, 0.3333, 0.4863], ["Ga", 0.1667, 0.6667, 0.4435], ["Ga", 0.3333, 1.0, 0.4435], ["Ga", 0.1667, 0.1667, 0.4435], ["Ga", 0.3333, 0.5, 0.4435], ["Ga", 0.5, 0.8333, 0.4435], ["Ga", 0.5, 0.3333, 0.4435], ["Ga", 0.6667, 0.6667, 0.4435], ["Ga", 0.8333, 1.0, 0.4435], ["Ga", 0.6667, 0.1667, 0.4435], ["Ga", 0.8333, 0.5, 0.4435], ["Ga", 0.0, 0.8333, 0.4435], ["Ga", 1.0, 0.3333, 0.4435], ["N", 0.0, 0.5, 0.4295], ["N", 0.1667, 0.8333, 0.4295], ["N", 0.0, 0.0, 0.4295], ["N", 0.1667, 0.3333, 0.4295], ["N", 0.3333, 0.6667, 0.4295], ["N", 0.3333, 0.1667, 0.4295], ["N", 0.5, 0.5, 0.4295], ["N", 0.6667, 0.8333, 0.4295], ["N", 0.5, 0.0, 0.4295], ["N", 0.6667, 0.3333, 0.4295], ["N", 0.8333, 0.6667, 0.4295], ["N", 0.8333, 0.1667, 0.4295], ["Ga", 0.0, 0.5, 0.3867], ["Ga", 0.1667, 0.8333, 0.3867], ["Ga", 0.0, 0.0, 0.3867], ["Ga", 0.1667, 0.3333, 0.3867], ["Ga", 0.3333, 0.6667, 0.3867], ["Ga", 0.3333, 0.1667, 0.3867], ["Ga", 0.5, 0.5, 0.3867], ["Ga", 0.6667, 0.8333, 0.3867], ["Ga", 0.5, 0.0, 0.3867], ["Ga", 0.6667, 0.3333, 0.3867], ["Ga", 0.8333, 0.6667, 0.3867], ["Ga", 0.8333, 0.1667, 0.3867], ["N", 0.1667, 0.6667, 0.3727], ["N", 0.3333, 1.0, 0.3727], ["N", 0.1667, 0.1667, 0.3727], ["N", 0.3333, 0.5, 0.3727], ["N", 0.5, 0.8333, 0.3727], ["N", 0.5, 0.3333, 0.3727], ["N", 0.6667, 0.6667, 0.3727], ["N", 0.8333, 1.0, 0.3727], ["N", 0.6667, 0.1667, 0.3727], ["N", 0.8333, 0.5, 0.3727], ["N", 0.0, 0.8333, 0.3727], ["N", 1.0, 0.3333, 0.3727], ["H", 0.3333, 1.0, 0.3503], ["H", 0.1667, 0.1667, 0.3503], ["H", 0.3333, 0.5, 0.3503], ["H", 0.5, 0.8333, 0.3503], ["H", 0.6667, 0.6667, 0.3503], ["H", 0.6667, 0.1667, 0.3503], ["H", 0.8333, 0.5, 0.3503], ["H", 0.0, 0.8333, 0.3503], ["H", 1.0, 0.3333, 0.3503], ["Ga", 0.0001, 0.5042, 0.9981], ["Ga", 0.1712, 0.8403, 0.9981], ["Ga", 0.9992, 0.0066, 0.0018], ["Ga", 0.1631, 0.335, 0.0019], ["Ga", 0.3323, 0.6726, 0.0012], ["Ga", 0.3355, 0.1744, 0.9985], ["Ga", 0.4964, 0.504, 0.0012], ["Ga", 0.6683, 0.8378, 0.9981], ["Ga", 0.5031, 0.0059, 0.999], ["Ga", 0.6724, 0.3388, 0.9965], ["Ga", 0.8345, 0.6691, 0.0035], ["Ga", 0.8333, 0.1715, 0.0015], ["N", 0.1651, 0.6724, 0.0135], ["N", 0.337, 0.0062, 0.0133], ["N", 0.1685, 0.1721, 0.0152], ["N", 0.3303, 0.5037, 0.0145], ["N", 0.502, 0.8386, 0.0132], ["N", 0.5048, 0.3392, 0.0122], ["N", 0.6645, 0.6698, 0.0148], ["N", 0.8311, 0.0026, 0.0145], ["N", 0.6656, 0.1713, 0.0135], ["N", 0.8334, 0.5, 0.0145], ["N", 0.0041, 0.8394, 0.0136], ["N", 0.9988, 0.3389, 0.0146], ["Ga", 0.1656, 0.6673, 0.0563], ["Ga", 0.3339, 0.0007, 0.056], ["Ga", 0.1677, 0.1676, 0.0572], ["Ga", 0.333, 0.5006, 0.0572], ["Ga", 0.5011, 0.8346, 0.0563], ["Ga", 0.5014, 0.3337, 0.0558], ["Ga", 0.666, 0.6674, 0.057], ["Ga", 0.8326, 0.9997, 0.0569], ["Ga", 0.666, 0.1675, 0.0563], ["Ga", 0.833, 0.4984, 0.0566], ["Ga", 0.0017, 0.8345, 0.0567], ["Ga", 0.9998, 0.3346, 0.057], ["N", 0.0, 0.5, 0.0708], ["N", 0.1667, 0.8333, 0.0708], ["N", 0.0, 0.0, 0.0708], ["N", 0.1667, 0.3333, 0.0708], ["N", 0.3333, 0.6667, 0.0708], ["N", 0.3333, 0.1667, 0.0708], ["N", 0.5, 0.5, 0.0708], ["N", 0.6667, 0.8333, 0.0708], ["N", 0.5, 0.0, 0.0708], ["N", 0.6667, 0.3333, 0.0708], ["N", 0.8333, 0.6667, 0.0708], ["N", 0.8333, 0.1667, 0.0708], ["Ga", 0.0, 0.5, 0.1137], ["Ga", 0.1667, 0.8333, 0.1137], ["Ga", 0.0, 0.0, 0.1137], ["Ga", 0.1667, 0.3333, 0.1137], ["Ga", 0.3333, 0.6667, 0.1137], ["Ga", 0.3333, 0.1667, 0.1137], ["Ga", 0.5, 0.5, 0.1137], ["Ga", 0.6667, 0.8333, 0.1137], ["Ga", 0.5, 0.0, 0.1137], ["Ga", 0.6667, 0.3333, 0.1137], ["Ga", 0.8333, 0.6667, 0.1137], ["Ga", 0.8333, 0.1667, 0.1137], ["N", 0.1667, 0.6667, 0.1277], ["N", 0.3333, 1.0, 0.1277], ["N", 0.1667, 0.1667, 0.1277], ["N", 0.3333, 0.5, 0.1277], ["N", 0.5, 0.8333, 0.1277], ["N", 0.5, 0.3333, 0.1277], ["N", 0.6667, 0.6667, 0.1277], ["N", 0.8333, 1.0, 0.1277], ["N", 0.6667, 0.1667, 0.1277], ["N", 0.8333, 0.5, 0.1277], ["N", 0.0, 0.8333, 0.1277], ["N", 1.0, 0.3333, 0.1277], ["Ga", 0.1667, 0.6667, 0.1705], ["Ga", 0.3333, 1.0, 0.1705], ["Ga", 0.1667, 0.1667, 0.1705], ["Ga", 0.3333, 0.5, 0.1705], ["Ga", 0.5, 0.8333, 0.1705], ["Ga", 0.5, 0.3333, 0.1705], ["Ga", 0.6667, 0.6667, 0.1705], ["Ga", 0.8333, 1.0, 0.1705], ["Ga", 0.6667, 0.1667, 0.1705], ["Ga", 0.8333, 0.5, 0.1705], ["Ga", 0.0, 0.8333, 0.1705], ["Ga", 1.0, 0.3333, 0.1705], ["N", 0.0, 0.5, 0.1845], ["N", 0.1667, 0.8333, 0.1845], ["N", 0.0, 0.0, 0.1845], ["N", 0.1667, 0.3333, 0.1845], ["N", 0.3333, 0.6667, 0.1845], ["N", 0.3333, 0.1667, 0.1845], ["N", 0.5, 0.5, 0.1845], ["N", 0.6667, 0.8333, 0.1845], ["N", 0.5, 0.0, 0.1845], ["N", 0.6667, 0.3333, 0.1845], ["N", 0.8333, 0.6667, 0.1845], ["N", 0.8333, 0.1667, 0.1845], ["Ga", 0.0, 0.5, 0.2273], ["Ga", 0.1667, 0.8333, 0.2273], ["Ga", 0.0, 0.0, 0.2273], ["Ga", 0.1667, 0.3333, 0.2273], ["Ga", 0.3333, 0.6667, 0.2273], ["Ga", 0.3333, 0.1667, 0.2273], ["Ga", 0.5, 0.5, 0.2273], ["Ga", 0.6667, 0.8333, 0.2273], ["Ga", 0.5, 0.0, 0.2273], ["Ga", 0.6667, 0.3333, 0.2273], ["Ga", 0.8333, 0.6667, 0.2273], ["Ga", 0.8333, 0.1667, 0.2273], ["N", 0.1667, 0.6667, 0.2413], ["N", 0.3333, 1.0, 0.2413], ["N", 0.1667, 0.1667, 0.2413], ["N", 0.3333, 0.5, 0.2413], ["N", 0.5, 0.8333, 0.2413], ["N", 0.5, 0.3333, 0.2413], ["N", 0.6667, 0.6667, 0.2413], ["N", 0.8333, 1.0, 0.2413], ["N", 0.6667, 0.1667, 0.2413], ["N", 0.8333, 0.5, 0.2413], ["N", 0.0, 0.8333, 0.2413], ["N", 1.0, 0.3333, 0.2413], ["H", 0.3333, 1.0, 0.2637], ["H", 0.1667, 0.1667, 0.2637], ["H", 0.3333, 0.5, 0.2637], ["H", 0.5, 0.8333, 0.2637], ["H", 0.6667, 0.6667, 0.2637], ["H", 0.6667, 0.1667, 0.2637], ["H", 0.8333, 0.5, 0.2637], ["H", 0.0, 0.8333, 0.2637], ["H", 1.0, 0.3333, 0.2637], ["Al", 0.6646, 0.6624, 0.9494], ["Zr", 0.3067, 0.8841, 0.8112], ["O", 0.5248, 0.2095, 0.9078], ["O", 0.3237, 0.203, 0.6537], ["Al", 0.1703, 0.026, 0.9471], ["Zr", 0.1449, 0.1477, 0.679], ["O", 0.1464, 0.3247, 0.9074], ["O", 0.149, 0.9695, 0.6989], ["O", 0.0944, 0.0878, 0.8028], ["Zr", 0.387, 0.6573, 0.7867], ["O", 0.1021, 0.0235, 0.912], ["Zr", 0.0824, 0.8664, 0.8873], ["O", 0.276, 0.1026, 0.7512], ["O", 0.2895, 0.9229, 0.9], ["O", 0.1613, 0.7995, 0.7479], ["O", 0.6005, 0.4098, 0.7611], ["O", 0.9814, 0.1555, 0.6993], ["O", 0.3198, 0.6757, 0.9604], ["Zr", 0.8236, 0.1732, 0.7473], ["O", 0.4412, 0.0875, 0.7959], ["Al", 0.0543, 0.9443, 0.829], ["O", 0.84, 0.1642, 0.908], ["O", 0.4223, 0.4933, 0.9008], ["O", 0.5507, 0.9886, 0.8989], ["O", 0.5567, 0.2816, 0.7094], ["O", 0.9325, 0.3654, 0.7287], ["O", 0.8518, 0.9015, 0.8185], ["O", 0.8116, 0.6681, 0.6534], ["O", 0.0139, 0.9792, 0.6524], ["Zr", 0.3642, 0.8515, 0.9315], ["O", 0.8273, 0.1436, 0.6525], ["O", 0.3508, 0.6824, 0.9075], ["O", 0.1498, 0.4958, 0.6998], ["O", 0.3045, 0.3189, 0.7029], ["Al", 0.5714, 0.1474, 0.6871], ["O", 0.6139, 0.2331, 0.8487], ["O", 0.9903, 0.5195, 0.9586], ["O", 0.5791, 0.7712, 0.8651], ["O", 0.942, 0.8043, 0.8553], ["Zr", 0.9883, 0.1762, 0.935], ["O", 0.7569, 0.3563, 0.804], ["O", 0.101, 0.8449, 0.8026], ["Al", 0.2572, 0.9193, 0.7193], ["O", 0.6089, 0.2843, 0.6565], ["O", 0.5198, 0.0063, 0.9567], ["Zr", 0.5609, 0.4097, 0.896], ["O", 0.3706, 0.2557, 0.8701], ["O", 0.3161, 0.1754, 0.9592], ["O", 0.7212, 0.6936, 0.7563], ["O", 0.4166, 0.5253, 0.7518], ["Zr", 0.7493, 0.9774, 0.6868], ["Al", 0.0205, 0.7836, 0.7692], ["Al", 0.8186, 0.8477, 0.7386], ["O", 0.0593, 0.0958, 0.8568], ["O", 0.4844, 0.5314, 0.9601], ["Al", 0.4194, 0.83, 0.6789], ["O", 0.1507, 0.3481, 0.9611], ["O", 0.2831, 0.5144, 0.8571], ["O", 0.5301, 0.5266, 0.6515], ["O", 0.1018, 0.2324, 0.7524], ["Zr", 0.4834, 0.1866, 0.751], ["O", 0.5405, 0.658, 0.8092], ["O", 0.5955, 0.5531, 0.7035], ["Zr", 0.3089, 0.5068, 0.9373], ["O", 0.4381, 0.0354, 0.7165], ["O", 0.6434, 0.5215, 0.8594], ["Zr", 0.932, 0.1155, 0.8251], ["O", 0.4617, 0.9519, 0.8432], ["O", 0.6812, 0.8238, 0.6526], ["O", 0.6477, 0.1601, 0.7614], ["O", 0.437, 0.849, 0.7833], ["O", 0.2241, 0.968, 0.8479], ["O", 0.5581, 0.8418, 0.6982], ["Zr", 0.6442, 0.145, 0.8105], ["Al", 0.4229, 0.6298, 0.8792], ["O", 0.0195, 0.034, 0.9617], ["Zr", 0.7853, 0.4495, 0.8477], ["Al", 0.5955, 0.9403, 0.8651], ["Zr", 0.9874, 0.7987, 0.6776], ["O", 0.241, 0.6582, 0.8157], ["O", 0.7794, 0.9813, 0.7348], ["Al", 0.7592, 0.4924, 0.7823], ["O", 0.8367, 0.173, 0.9612], ["O", 0.8174, 0.8192, 0.6989], ["Al", 0.1459, 0.6394, 0.6723], ["O", 0.0771, 0.3225, 0.8343], ["O", 0.7821, 0.5951, 0.8131], ["Zr", 0.4239, 0.0919, 0.8723], ["O", 0.1158, 0.769, 0.6503], ["O", 0.8085, 0.6505, 0.9641], ["O", 0.2015, 0.8817, 0.9573], ["O", 0.6767, 0.819, 0.9586], ["Zr", 0.2262, 0.4096, 0.7323], ["O", 0.1179, 0.2921, 0.6541], ["O", 0.0116, 0.4811, 0.6529], ["Zr", 0.0643, 0.5825, 0.7344], ["Zr", 0.9561, 0.3096, 0.6806], ["Zr", 0.4857, 0.363, 0.6795], ["Al", 0.1348, 0.5062, 0.8385], ["Zr", 0.2065, 0.2935, 0.8684], ["O", 0.7674, 0.4192, 0.8946], ["Zr", 0.6789, 0.1673, 0.9292], ["O", 0.7312, 0.1562, 0.7004], ["O", 0.4972, 0.996, 0.6594], ["O", 0.7337, 0.0602, 0.842], ["Zr", 0.86, 0.5424, 0.9328], ["O", 0.9195, 0.5973, 0.7626], ["O", 0.6979, 0.3337, 0.9555], ["Al", 0.1219, 0.0913, 0.7654], ["O", 0.2021, 0.5518, 0.7583], ["O", 0.0066, 0.6945, 0.9091], ["O", 0.9847, 0.5117, 0.8474], ["O", 0.3169, 0.6892, 0.6537], ["Al", 0.67, 0.6755, 0.6728], ["O", 0.6859, 0.5841, 0.9182], ["O", 0.9992, 0.638, 0.6975], ["O", 0.9869, 0.9133, 0.754], ["Al", 0.582, 0.5451, 0.7426], ["O", 0.8416, 0.1605, 0.7907], ["O", 0.2638, 0.7802, 0.6987], ["Zr", 0.711, 0.711, 0.8335]]}, "structure_after_r2scan": {"lattice_angstrom": [[9.567, 5.524, 0.0], [-9.567, 5.524, 0.0], [0.0, 0.0, 45.696]], "sites_fractional": [["Ga", 0.9993, 0.4962, 0.6129], ["Ga", 0.1627, 0.826, 0.6121], ["Ga", 0.9991, 0.995, 0.6127], ["Ga", 0.1604, 0.3287, 0.6147], ["Ga", 0.3329, 0.6679, 0.6146], ["Ga", 0.3317, 0.1683, 0.6139], ["Ga", 0.5014, 0.5021, 0.6121], ["Ga", 0.6687, 0.8313, 0.6131], ["Ga", 0.5004, 0.9999, 0.6174], ["Ga", 0.6602, 0.3249, 0.6166], ["Ga", 0.8291, 0.6625, 0.6131], ["Ga", 0.8326, 0.1611, 0.613], ["N", 0.1661, 0.6618, 0.5986], ["N", 0.3329, 0.9988, 0.602], ["N", 0.1648, 0.1648, 0.5996], ["N", 0.3298, 0.4981, 0.6014], ["N", 0.5012, 0.8349, 0.6012], ["N", 0.4999, 0.3326, 0.6], ["N", 0.6666, 0.6663, 0.5982], ["N", 0.8341, 0.9966, 0.5992], ["N", 0.664, 0.1625, 0.601], ["N", 0.8283, 0.4932, 0.6015], ["N", 0.997, 0.8279, 0.5989], ["N", 0.9967, 0.3292, 0.5992], ["Ga", 0.1667, 0.6657, 0.5567], ["Ga", 0.3341, 0.0002, 0.558], ["Ga", 0.1665, 0.1668, 0.5572], ["Ga", 0.3322, 0.4997, 0.5578], ["Ga", 0.5002, 0.8342, 0.5579], ["Ga", 0.5006, 0.3333, 0.5574], ["Ga", 0.6671, 0.6671, 0.5564], ["Ga", 0.8336, 0.9997, 0.5568], ["Ga", 0.6658, 0.1661, 0.5579], ["Ga", 0.8321, 0.4985, 0.5579], ["Ga", 0.9993, 0.8326, 0.5567], ["Ga", 0.9998, 0.3327, 0.557], ["N", 0.0, 0.5, 0.5432], ["N", 0.1667, 0.8333, 0.5432], ["N", 0.0, 0.0, 0.5432], ["N", 0.1667, 0.3333, 0.5432], ["N", 0.3333, 0.6667, 0.5432], ["N", 0.3333, 0.1667, 0.5432], ["N", 0.5, 0.5, 0.5432], ["N", 0.6667, 0.8333, 0.5432], ["N", 0.5, 0.0, 0.5432], ["N", 0.6667, 0.3333, 0.5432], ["N", 0.8333, 0.6667, 0.5432], ["N", 0.8333, 0.1667, 0.5432], ["Ga", 0.0, 0.5, 0.5003], ["Ga", 0.1667, 0.8333, 0.5003], ["Ga", 0.0, 0.0, 0.5003], ["Ga", 0.1667, 0.3333, 0.5003], ["Ga", 0.3333, 0.6667, 0.5003], ["Ga", 0.3333, 0.1667, 0.5003], ["Ga", 0.5, 0.5, 0.5003], ["Ga", 0.6667, 0.8333, 0.5003], ["Ga", 0.5, 0.0, 0.5003], ["Ga", 0.6667, 0.3333, 0.5003], ["Ga", 0.8333, 0.6667, 0.5003], ["Ga", 0.8333, 0.1667, 0.5003], ["N", 0.1667, 0.6667, 0.4863], ["N", 0.3333, 1.0, 0.4863], ["N", 0.1667, 0.1667, 0.4863], ["N", 0.3333, 0.5, 0.4863], ["N", 0.5, 0.8333, 0.4863], ["N", 0.5, 0.3333, 0.4863], ["N", 0.6667, 0.6667, 0.4863], ["N", 0.8333, 1.0, 0.4863], ["N", 0.6667, 0.1667, 0.4863], ["N", 0.8333, 0.5, 0.4863], ["N", 0.0, 0.8333, 0.4863], ["N", 1.0, 0.3333, 0.4863], ["Ga", 0.1667, 0.6667, 0.4435], ["Ga", 0.3333, 1.0, 0.4435], ["Ga", 0.1667, 0.1667, 0.4435], ["Ga", 0.3333, 0.5, 0.4435], ["Ga", 0.5, 0.8333, 0.4435], ["Ga", 0.5, 0.3333, 0.4435], ["Ga", 0.6667, 0.6667, 0.4435], ["Ga", 0.8333, 1.0, 0.4435], ["Ga", 0.6667, 0.1667, 0.4435], ["Ga", 0.8333, 0.5, 0.4435], ["Ga", 0.0, 0.8333, 0.4435], ["Ga", 1.0, 0.3333, 0.4435], ["N", 0.0, 0.5, 0.4295], ["N", 0.1667, 0.8333, 0.4295], ["N", 0.0, 0.0, 0.4295], ["N", 0.1667, 0.3333, 0.4295], ["N", 0.3333, 0.6667, 0.4295], ["N", 0.3333, 0.1667, 0.4295], ["N", 0.5, 0.5, 0.4295], ["N", 0.6667, 0.8333, 0.4295], ["N", 0.5, 0.0, 0.4295], ["N", 0.6667, 0.3333, 0.4295], ["N", 0.8333, 0.6667, 0.4295], ["N", 0.8333, 0.1667, 0.4295], ["Ga", 0.0, 0.5, 0.3867], ["Ga", 0.1667, 0.8333, 0.3867], ["Ga", 0.0, 0.0, 0.3867], ["Ga", 0.1667, 0.3333, 0.3867], ["Ga", 0.3333, 0.6667, 0.3867], ["Ga", 0.3333, 0.1667, 0.3867], ["Ga", 0.5, 0.5, 0.3867], ["Ga", 0.6667, 0.8333, 0.3867], ["Ga", 0.5, 0.0, 0.3867], ["Ga", 0.6667, 0.3333, 0.3867], ["Ga", 0.8333, 0.6667, 0.3867], ["Ga", 0.8333, 0.1667, 0.3867], ["N", 0.1667, 0.6667, 0.3727], ["N", 0.3333, 1.0, 0.3727], ["N", 0.1667, 0.1667, 0.3727], ["N", 0.3333, 0.5, 0.3727], ["N", 0.5, 0.8333, 0.3727], ["N", 0.5, 0.3333, 0.3727], ["N", 0.6667, 0.6667, 0.3727], ["N", 0.8333, 1.0, 0.3727], ["N", 0.6667, 0.1667, 0.3727], ["N", 0.8333, 0.5, 0.3727], ["N", 0.0, 0.8333, 0.3727], ["N", 1.0, 0.3333, 0.3727], ["H", 0.3333, 1.0, 0.3503], ["H", 0.1667, 0.1667, 0.3503], ["H", 0.3333, 0.5, 0.3503], ["H", 0.5, 0.8333, 0.3503], ["H", 0.6667, 0.6667, 0.3503], ["H", 0.6667, 0.1667, 0.3503], ["H", 0.8333, 0.5, 0.3503], ["H", 0.0, 0.8333, 0.3503], ["H", 1.0, 0.3333, 0.3503], ["Ga", 0.0015, 0.5035, 0.9983], ["Ga", 0.173, 0.8389, 0.9984], ["Ga", 0.0008, 0.0049, 0.0019], ["Ga", 0.1646, 0.3342, 0.0017], ["Ga", 0.3333, 0.6704, 0.0009], ["Ga", 0.337, 0.1729, 0.9989], ["Ga", 0.4977, 0.5019, 0.0015], ["Ga", 0.6693, 0.8358, 0.9981], ["Ga", 0.5041, 0.004, 0.9991], ["Ga", 0.6746, 0.3368, 0.9965], ["Ga", 0.8359, 0.6676, 0.0038], ["Ga", 0.8353, 0.1696, 0.0013], ["N", 0.1671, 0.6713, 0.0136], ["N", 0.3388, 0.005, 0.0134], ["N", 0.1699, 0.1714, 0.0152], ["N", 0.3318, 0.5025, 0.0145], ["N", 0.5028, 0.8368, 0.0131], ["N", 0.5068, 0.3379, 0.0123], ["N", 0.6659, 0.6684, 0.0149], ["N", 0.8324, 0.0008, 0.0144], ["N", 0.6675, 0.1695, 0.0133], ["N", 0.8347, 0.4987, 0.0145], ["N", 0.0058, 0.838, 0.0137], ["N", 0.0003, 0.3379, 0.0144], ["Ga", 0.1659, 0.6672, 0.0563], ["Ga", 0.3343, 0.0006, 0.0561], ["Ga", 0.1677, 0.1676, 0.0572], ["Ga", 0.3329, 0.5003, 0.0572], ["Ga", 0.501, 0.8344, 0.0562], ["Ga", 0.5016, 0.3336, 0.0558], ["Ga", 0.6661, 0.6673, 0.0571], ["Ga", 0.8326, 0.9996, 0.0569], ["Ga", 0.6662, 0.1673, 0.0562], ["Ga", 0.8331, 0.4982, 0.0567], ["Ga", 0.0019, 0.8344, 0.0568], ["Ga", 1.0, 0.3345, 0.0568], ["N", 0.0, 0.5, 0.0708], ["N", 0.1667, 0.8333, 0.0708], ["N", 0.0, 0.0, 0.0708], ["N", 0.1667, 0.3333, 0.0708], ["N", 0.3333, 0.6667, 0.0708], ["N", 0.3333, 0.1667, 0.0708], ["N", 0.5, 0.5, 0.0708], ["N", 0.6667, 0.8333, 0.0708], ["N", 0.5, 0.0, 0.0708], ["N", 0.6667, 0.3333, 0.0708], ["N", 0.8333, 0.6667, 0.0708], ["N", 0.8333, 0.1667, 0.0708], ["Ga", 0.0, 0.5, 0.1137], ["Ga", 0.1667, 0.8333, 0.1137], ["Ga", 0.0, 0.0, 0.1137], ["Ga", 0.1667, 0.3333, 0.1137], ["Ga", 0.3333, 0.6667, 0.1137], ["Ga", 0.3333, 0.1667, 0.1137], ["Ga", 0.5, 0.5, 0.1137], ["Ga", 0.6667, 0.8333, 0.1137], ["Ga", 0.5, 0.0, 0.1137], ["Ga", 0.6667, 0.3333, 0.1137], ["Ga", 0.8333, 0.6667, 0.1137], ["Ga", 0.8333, 0.1667, 0.1137], ["N", 0.1667, 0.6667, 0.1277], ["N", 0.3333, 1.0, 0.1277], ["N", 0.1667, 0.1667, 0.1277], ["N", 0.3333, 0.5, 0.1277], ["N", 0.5, 0.8333, 0.1277], ["N", 0.5, 0.3333, 0.1277], ["N", 0.6667, 0.6667, 0.1277], ["N", 0.8333, 1.0, 0.1277], ["N", 0.6667, 0.1667, 0.1277], ["N", 0.8333, 0.5, 0.1277], ["N", 0.0, 0.8333, 0.1277], ["N", 1.0, 0.3333, 0.1277], ["Ga", 0.1667, 0.6667, 0.1705], ["Ga", 0.3333, 1.0, 0.1705], ["Ga", 0.1667, 0.1667, 0.1705], ["Ga", 0.3333, 0.5, 0.1705], ["Ga", 0.5, 0.8333, 0.1705], ["Ga", 0.5, 0.3333, 0.1705], ["Ga", 0.6667, 0.6667, 0.1705], ["Ga", 0.8333, 1.0, 0.1705], ["Ga", 0.6667, 0.1667, 0.1705], ["Ga", 0.8333, 0.5, 0.1705], ["Ga", 0.0, 0.8333, 0.1705], ["Ga", 1.0, 0.3333, 0.1705], ["N", 0.0, 0.5, 0.1845], ["N", 0.1667, 0.8333, 0.1845], ["N", 0.0, 0.0, 0.1845], ["N", 0.1667, 0.3333, 0.1845], ["N", 0.3333, 0.6667, 0.1845], ["N", 0.3333, 0.1667, 0.1845], ["N", 0.5, 0.5, 0.1845], ["N", 0.6667, 0.8333, 0.1845], ["N", 0.5, 0.0, 0.1845], ["N", 0.6667, 0.3333, 0.1845], ["N", 0.8333, 0.6667, 0.1845], ["N", 0.8333, 0.1667, 0.1845], ["Ga", 0.0, 0.5, 0.2273], ["Ga", 0.1667, 0.8333, 0.2273], ["Ga", 0.0, 0.0, 0.2273], ["Ga", 0.1667, 0.3333, 0.2273], ["Ga", 0.3333, 0.6667, 0.2273], ["Ga", 0.3333, 0.1667, 0.2273], ["Ga", 0.5, 0.5, 0.2273], ["Ga", 0.6667, 0.8333, 0.2273], ["Ga", 0.5, 0.0, 0.2273], ["Ga", 0.6667, 0.3333, 0.2273], ["Ga", 0.8333, 0.6667, 0.2273], ["Ga", 0.8333, 0.1667, 0.2273], ["N", 0.1667, 0.6667, 0.2413], ["N", 0.3333, 1.0, 0.2413], ["N", 0.1667, 0.1667, 0.2413], ["N", 0.3333, 0.5, 0.2413], ["N", 0.5, 0.8333, 0.2413], ["N", 0.5, 0.3333, 0.2413], ["N", 0.6667, 0.6667, 0.2413], ["N", 0.8333, 1.0, 0.2413], ["N", 0.6667, 0.1667, 0.2413], ["N", 0.8333, 0.5, 0.2413], ["N", 0.0, 0.8333, 0.2413], ["N", 1.0, 0.3333, 0.2413], ["H", 0.3333, 1.0, 0.2637], ["H", 0.1667, 0.1667, 0.2637], ["H", 0.3333, 0.5, 0.2637], ["H", 0.5, 0.8333, 0.2637], ["H", 0.6667, 0.6667, 0.2637], ["H", 0.6667, 0.1667, 0.2637], ["H", 0.8333, 0.5, 0.2637], ["H", 0.0, 0.8333, 0.2637], ["H", 1.0, 0.3333, 0.2637], ["Al", 0.6651, 0.6574, 0.9495], ["Zr", 0.3178, 0.884, 0.8111], ["O", 0.5347, 0.2089, 0.9076], ["O", 0.3291, 0.2041, 0.6538], ["Al", 0.1744, 0.0223, 0.9473], ["Zr", 0.1508, 0.1495, 0.679], ["O", 0.1535, 0.3214, 0.9068], ["O", 0.1529, 0.9725, 0.6993], ["O", 0.1084, 0.0873, 0.8023], ["Zr", 0.3988, 0.6575, 0.7864], ["O", 0.1095, 0.0269, 0.9122], ["Zr", 0.0909, 0.8706, 0.8873], ["O", 0.2823, 0.0845, 0.7501], ["O", 0.2969, 0.9234, 0.9002], ["O", 0.1705, 0.7999, 0.749], ["O", 0.611, 0.409, 0.7614], ["O", 0.9909, 0.1626, 0.7001], ["O", 0.3222, 0.6715, 0.9601], ["Zr", 0.8387, 0.1762, 0.7471], ["O", 0.4537, 0.0886, 0.7959], ["Al", 0.0683, 0.9462, 0.8288], ["O", 0.8467, 0.1606, 0.908], ["O", 0.4292, 0.4905, 0.9005], ["O", 0.5589, 0.9871, 0.8988], ["O", 0.563, 0.2833, 0.7095], ["O", 0.9497, 0.3687, 0.7288], ["O", 0.8616, 0.9025, 0.8179], ["O", 0.8178, 0.6699, 0.6537], ["O", 0.0168, 0.9816, 0.6529], ["Zr", 0.3683, 0.8471, 0.9314], ["O", 0.8326, 0.1461, 0.653], ["O", 0.3597, 0.6815, 0.9071], ["O", 0.1612, 0.5031, 0.6995], ["O", 0.3118, 0.3186, 0.7031], ["Al", 0.5812, 0.1521, 0.687], ["O", 0.6259, 0.2357, 0.8488], ["O", 0.9932, 0.5192, 0.9588], ["O", 0.5915, 0.7719, 0.8655], ["O", 0.9529, 0.8057, 0.855], ["Zr", 0.9956, 0.172, 0.9344], ["O", 0.7719, 0.3583, 0.8045], ["O", 0.1108, 0.8425, 0.8031], ["Al", 0.2644, 0.9319, 0.7217], ["O", 0.6169, 0.2884, 0.6566], ["O", 0.522, 0.0019, 0.9568], ["Zr", 0.5694, 0.4072, 0.8948], ["O", 0.3813, 0.2541, 0.8702], ["O", 0.3188, 0.1717, 0.9597], ["O", 0.7246, 0.6944, 0.7567], ["O", 0.4236, 0.5203, 0.752], ["Zr", 0.7557, 0.9792, 0.6869], ["Al", 0.0271, 0.7796, 0.77], ["Al", 0.8256, 0.8469, 0.7388], ["O", 0.0711, 0.0945, 0.8563], ["O", 0.4852, 0.5268, 0.9603], ["Al", 0.4237, 0.8383, 0.6802], ["O", 0.1556, 0.3451, 0.9609], ["O", 0.295, 0.5142, 0.8568], ["O", 0.5354, 0.529, 0.6519], ["O", 0.1177, 0.2307, 0.7525], ["Zr", 0.4972, 0.1857, 0.7511], ["O", 0.5481, 0.6552, 0.8097], ["O", 0.6032, 0.5534, 0.7037], ["Zr", 0.3131, 0.5025, 0.9367], ["O", 0.4486, 0.0369, 0.7165], ["O", 0.6582, 0.5263, 0.8592], ["Zr", 0.9432, 0.1144, 0.8246], ["O", 0.4737, 0.9526, 0.8432], ["O", 0.6877, 0.8258, 0.6532], ["O", 0.6619, 0.1642, 0.7615], ["O", 0.4489, 0.8497, 0.7837], ["O", 0.2369, 0.969, 0.8477], ["O", 0.5649, 0.8498, 0.6987], ["Zr", 0.6567, 0.1468, 0.8108], ["Al", 0.4345, 0.6297, 0.8791], ["O", 0.0223, 0.0289, 0.9619], ["Zr", 0.8004, 0.4532, 0.8479], ["Al", 0.6073, 0.9406, 0.8651], ["Zr", 0.9935, 0.8002, 0.6781], ["O", 0.2524, 0.658, 0.8156], ["O", 0.7902, 0.983, 0.7348], ["Al", 0.771, 0.4902, 0.7821], ["O", 0.8417, 0.1666, 0.9611], ["O", 0.8225, 0.8187, 0.6992], ["Al", 0.1532, 0.6446, 0.6724], ["O", 0.0881, 0.3222, 0.8345], ["O", 0.7961, 0.5969, 0.8125], ["Zr", 0.4348, 0.0908, 0.8722], ["O", 0.1232, 0.7745, 0.6507], ["O", 0.8098, 0.6475, 0.9643], ["O", 0.2059, 0.8789, 0.9576], ["O", 0.6746, 0.813, 0.9586], ["Zr", 0.2331, 0.4096, 0.7321], ["O", 0.1236, 0.2952, 0.6544], ["O", 0.0188, 0.4855, 0.653], ["Zr", 0.0812, 0.5907, 0.7337], ["Zr", 0.9643, 0.3142, 0.6808], ["Zr", 0.493, 0.3648, 0.6794], ["Al", 0.1468, 0.5061, 0.8385], ["Zr", 0.2181, 0.294, 0.8681], ["O", 0.7775, 0.4223, 0.8942], ["Zr", 0.6856, 0.1621, 0.9296], ["O", 0.7407, 0.1609, 0.7008], ["O", 0.5033, 0.0014, 0.6596], ["O", 0.7455, 0.0614, 0.842], ["Zr", 0.8641, 0.5425, 0.9329], ["O", 0.9294, 0.5953, 0.7623], ["O", 0.704, 0.3293, 0.9558], ["Al", 0.1327, 0.0863, 0.7648], ["O", 0.2129, 0.5528, 0.7582], ["O", 0.0094, 0.7026, 0.9104], ["O", 0.9998, 0.5142, 0.8488], ["O", 0.324, 0.6975, 0.6543], ["Al", 0.6769, 0.6765, 0.6729], ["O", 0.6864, 0.5763, 0.9189], ["O", 0.0043, 0.6396, 0.6976], ["O", 0.9934, 0.909, 0.7544], ["Al", 0.5899, 0.5432, 0.7428], ["O", 0.8549, 0.1628, 0.7905], ["O", 0.267, 0.7849, 0.7], ["Zr", 0.7227, 0.7113, 0.8327]]}, "definitions": "The barrier for holes is the channel's valence edge less the insulator's, and that for electrons is the insulator's conduction edge less the channel's. By our own rule, the glass's valence edge passes over one filled level for every 20 anions, which in oxides usually puts it 0.2 to 0.7 eV under the highest, and with nitrogen can put it further. Its conduction edge passes over up to as many empty levels that are spread over fewer than ten atoms.", "run_times": ["r²SCAN and HSE06 on the channel's crystal (4 atoms): 11 s on 16 vCPUs (Intel Xeon).", "melt, quench and vibrations of the glass with PET-MAD, 6 runs (112 atoms): 2,454 to 3,212 s each on 4 vCPUs (AMD EPYC).", "r²SCAN relaxation of the glass in the DFT code, 6 runs (112 atoms): 98 to 473 s each on 16 vCPUs (AMD EPYC, Intel Xeon).", "levels of the glass in the DFT code, once with HSE06 and twice with dielectric-dependent PBE0, 6 runs (112 atoms): 279 to 484 s each on 16 vCPUs (AMD EPYC, Intel Xeon).", "melt and quench of the insulator on the channel with PET-MAD, 10 runs (289 atoms): 643 to 2,499 s each on 16 vCPUs (AMD EPYC, Intel Xeon).", "r²SCAN relaxation of the stack in the DFT code, 10 runs (379 atoms): 356 to 819 s each on 16 vCPUs (AMD EPYC, Intel Xeon)."]}